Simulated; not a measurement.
{"subject": "GaAs with Zr on 6.25% of the Ga sites (1.4×10²¹ cm⁻³)", "series": ["Dopants on 6.25% of the Ga sites of GaAs (1.4×10²¹ cm⁻³)", "Zr on Ga in GaAs"], "host": {"name": "GaAs", "space_group": "F-43m", "conventional_vectors_ang": {"a": [5.668, 0.0, 0.0], "b": [0.0, 5.668, 0.0], "c": [0.0, 0.0, 5.668]}, "about": "Its lattice was relaxed beforehand in our DFT code, with r²SCAN.", "conduction_edge_at": "Γ", "valence_edge_at": "Γ"}, "cell": {"about": "One neutral dopant in a periodic cell with the undoped lattice, so the dopants form an ordered array, all of them substitutional, with no pairs, clusters or compensating defects. It doesn't show whether so much can be dissolved, or how much of it would be active in a real sample. In particular, one neutral dopant can't form a negative DX centre by taking another's electron.", "formula": "Ga15As16Zr", "nearest_dopants_apart_ang": 9.8, "vectors_ang": [[-5.668, 5.668, 5.668], [5.668, -5.668, 5.668], [5.668, 5.668, -5.668]]}, "structure": {"method": "r²SCAN in VASP 6.6.1 (our patched build), on a k-mesh of 3×3×3, through Γ, with our own optimiser. PBEsol first relaxed 6 starts with no symmetry in a cell of 64 atoms: the dopant on its site, with its neighbours moved out or in, with a bond broken in either of two ways, and shaken. r²SCAN then relaxed the lowest few there, each with the symmetry that it nearly had, and the best once more with no symmetry and a bond stretched. The lowest, and up to three others that might be lower at this concentration, were then relaxed in this cell. A form with less symmetry is taken only if it's lower by about 0.03 eV. In r²SCAN, a dopant whose valence differs from the replaced atom's began with a moment, and unless one is given lost it, or was lower without it. A hybrid's own relaxation, which wasn't run, might trap a carrier that this leaves free.", "site": "Ga site, beside 4 As", "point_group": "-43m", "keeps_the_site's_symmetry": true, "dopant's_move_ang": 0.0, "bonds_ang": ["As 2.595", "As 2.595", "As 2.595", "As 2.595"], "moment_bohr_magnetons": 0.94, "the_replaced_atom's_bonds_ang": ["As 2.454", "As 2.454", "As 2.454", "As 2.454"], "atoms_near_the_dopant_ang": ["Zr 0.000 0.000 0.000", "As 1.498 -1.498 -1.498", "As -1.498 1.498 -1.498", "As -1.498 -1.498 1.498", "As 1.498 1.498 1.498", "Ga -0.005 -2.867 2.867", "Ga -0.005 2.867 -2.867", "Ga -2.867 -0.005 2.867", "Ga 2.867 2.867 0.005", "Ga 2.867 0.005 2.867", "Ga -2.867 2.867 -0.005", "Ga 0.005 2.867 2.867", "Ga 0.005 -2.867 -2.867", "Ga 2.867 -0.005 -2.867", "Ga 2.867 -2.867 -0.005", "Ga -2.867 0.005 -2.867", "Ga -2.867 -2.867 0.005"]}, "lattice_strain": {"method": "r²SCAN in VASP 6.6.1 (our patched build): the doped cell's stress, less the undoped cell's and corrected for the plane waves' cutoff and the forces left on its atoms, over the host's stiffness. This is the strain that would free the cell, to first order, averaged over the dopant's orientations. It includes the free carriers' own effect. The bands below are at the undoped lattice, and the gap's further change is the undoped host's under this strain, in r²SCAN.", "known_error": "Against measured lattices, for 17 dopants in Si, Ge, diamond, GaAs, GaSb and two oxides, the median error in the strain over the dopants' density was 0.25 Å³, or 9%, with every sign right, which passed our check. In those oxides, Nb's in SrTiO₃ was 1% too large, and Sn's in In₂O₃ 37% too small. It has no layered host.", "mean_linear_strain_percent": 0.652, "linear_strain_over_the_dopants'_density_ang3": 4.75, "gap's_further_change_eV": -0.157}, "bands": {"method": "Each method is a self-consistent run in VASP 6.6.1 (our patched build) on the structure above, with a Gaussian smearing of 0.08 eV and no spin–orbit coupling. Our own script unfolds its orbitals by projecting them on the host's Bloch states. A doped cell's band edge is where most of the weight of the host's edge state has gone, so the dopant's own states may lie in the gap beyond it. Where the dopant splits degenerate states, an edge or valley is the mean of those that fold onto one k-point of the cell. Changes are from the same cell with no dopant, and an edge's own shift is against the mean potential at the cores of the host's atoms beyond the dopant's neighbours. A share on an atom is that of the weight within all the atoms' spheres. Carriers count as free where over half of their orbital (or 35%, if that gives a whole number of them) lies on the host's few states nearest the edge, or nearly all on its nearest dozen, and the edge itself holds some. Two filled orbitals that share one such state evenly count as one. The plane waves reach 430 eV, with the PAW files As_GW, Ga_d_GW and Zr_sv. The array folds host states near the conduction edge onto each other, and the dopant's self-consistent potential mixes them. The scattering potential is the root-mean-square matrix element between those that first become nearly level, about 0.41 eV from the edge and 1.11 Å⁻¹ apart, times the cell's volume. Where a second band is nearly level at the same wavevector, the mean includes the element with it too, which may be zero by symmetry. In the Born approximation the rate of scattering between them goes as its square. It isn't a mobility, and says nothing of scattering between other states. It's left out where the dopant mixes them strongly with further levels. Levels are from the doped cell's valence edge, and their ranges are over the k-points that were run. The dopant's own are the states with over a quarter of their weight on it, within the energies that were looked at.", "known_error": "Which of a dopant's carriers are bound, and its own levels, weren't checked against measurements, and one dopant in a cell can't be a mixture of charge states. Mo on 6.25% of In₂O₃'s In sites has no free electrons here in HSE06, though measured Mo-doped films have 2 to 5×10²⁰ cm⁻³. In our tests on F in ZnO and Al in Si, a cutoff of 620 eV with finer grids moved the meta-GGAs' change of gap, Fermi level and mass by at most 1%. For Al in 54 atoms of Si, a finer k-mesh moved HSE06's by 3%, 1% and under 1%. The array's shape matters. For 147 dopants in two shapes of cell, scaled to one concentration, r²SCAN's change of gap differed by a median of 0.012 eV (28% of it), and for one in ten by over 0.04 eV, or more than its own size. ", "HSE06, a screened hybrid": {"k_mesh": "2×2×2, shifted off Γ", "spin": "It was started with a moment, and the array's moments are all parallel. An edge's level is the two spins' mean.", "outcome": "It gives no free carriers to the host's bands. The Fermi level lies in a partly filled band of the dopant's own making.", "moment_bohr_magnetons": {"cell": 1.0, "in_the_dopant's_sphere": 0.51, "in_its_neighbours'": -0.05}, "undoped_gap_eV": 1.3, "gap_change_eV": 0.343, "conduction_edge": {"shift_eV": 0.127, "weight_kept_percent": 87, "on_the_dopant_percent": 0.3, "minority_spin_over_majority_eV": 0.017}, "valence_edge": {"shift_eV": -0.216, "weight_kept_percent": 90, "on_the_dopant_percent": 5.1, "minority_spin_over_majority_eV": 0.019}, "next_valleys": [{"band": "conduction", "at": "L", "from_the_edge_when_undoped_eV": 0.414, "change_eV": -0.096}], "scattering_potential_for_electrons_eV_ang3": 73.0, "impurity_bands_in_the_gap": [{"spin": "majority", "mean_eV": 1.45, "range_eV": [1.27, 1.6], "filled_percent": 77, "on_the_dopant_percent": 66, "on_its_neighbours_percent": 4, "can_hold_electrons": 1}], "dopant's_own_levels": [{"shell": "d", "lies": "in the gap", "spin": "majority", "mean_eV": 1.54, "range_eV": [1.41, 1.7], "filled_percent": 49, "on_the_dopant_percent": 67}, {"shell": "d", "lies": "in the conduction band", "spin": "minority", "mean_eV": 2.2, "filled_percent": 0, "on_the_dopant_percent": 43}, {"shell": "d", "lies": "in the conduction band", "spin": "majority", "filled_percent": 0, "on_the_dopant_percent": 36}, {"shell": "d", "lies": "in the conduction band", "spin": "majority", "mean_eV": 2.66, "filled_percent": 0, "on_the_dopant_percent": 33}, {"shell": "d", "lies": "in the conduction band", "spin": "minority", "mean_eV": 2.68, "filled_percent": 0, "on_the_dopant_percent": 44}, {"shell": "d", "lies": "in the conduction band", "spin": "majority", "filled_percent": 0, "on_the_dopant_percent": 38}, {"shell": "d", "lies": "in the conduction band", "spin": "minority", "filled_percent": 0, "on_the_dopant_percent": 42}], "energies_looked_at_eV": [-1.2, 5.1]}, "r²SCAN, a meta-GGA": {"k_mesh": "6×6×6, shifted off Γ", "spin": "It was started with a moment, and the array's moments are all parallel. An edge's level is the two spins' mean.", "outcome": "It gives no free carriers to the host's bands. The Fermi level lies in a partly filled band of the dopant's own making.", "moment_bohr_magnetons": {"cell": 1.0, "in_the_dopant's_sphere": 0.5, "in_its_neighbours'": -0.04}, "gap_change_eV": 0.349, "conduction_edge": {"shift_eV": 0.135, "weight_kept_percent": 86, "on_the_dopant_percent": 0.3, "minority_spin_over_majority_eV": 0.016}, "valence_edge": {"shift_eV": -0.213, "weight_kept_percent": 89, "on_the_dopant_percent": 5.6, "minority_spin_over_majority_eV": 0.019}, "next_valleys": [{"band": "conduction", "at": "L", "from_the_edge_when_undoped_eV": 0.411, "change_eV": -0.09}], "scattering_potential_for_electrons_eV_ang3": 71.0, "dopant's_own_levels": [{"shell": "d", "lies": "in the conduction band", "spin": "majority", "mean_eV": 1.34, "range_eV": [1.11, 1.5], "filled_percent": 49, "on_the_dopant_percent": 67}, {"shell": "d", "lies": "in the conduction band", "spin": "minority", "range_eV": [1.63, 2.89], "filled_percent": 0, "on_the_dopant_percent": 42}, {"shell": "d", "lies": "in the conduction band", "spin": "majority", "mean_eV": 2.23, "range_eV": [1.91, 2.54], "filled_percent": 0, "on_the_dopant_percent": 34}, {"shell": "d", "lies": "in the conduction band", "spin": "minority", "mean_eV": 4.07, "range_eV": [3.42, 4.48], "filled_percent": 0, "on_the_dopant_percent": 30}], "energies_looked_at_eV": [-1.1, 4.6]}, "TASK, a meta-GGA made for band gaps": {"k_mesh": "6×6×6, shifted off Γ", "spin": "It was started with a moment, and the array's moments are all parallel. An edge's level is the two spins' mean.", "outcome": "It gives no free carriers to the host's bands. The Fermi level lies in a partly filled band of the dopant's own making.", "moment_bohr_magnetons": {"cell": 1.0, "in_the_dopant's_sphere": 0.62, "in_its_neighbours'": -0.1}, "gap_change_eV": 0.338, "conduction_edge": {"shift_eV": 0.136, "weight_kept_percent": 86, "on_the_dopant_percent": 0.2, "minority_spin_over_majority_eV": 0.026}, "valence_edge": {"shift_eV": -0.201, "weight_kept_percent": 90, "on_the_dopant_percent": 5.1, "minority_spin_over_majority_eV": 0.034}, "next_valleys": [{"band": "conduction", "at": "L", "from_the_edge_when_undoped_eV": 0.34, "change_eV": -0.1}], "impurity_bands_in_the_gap": [{"spin": "majority", "mean_eV": 1.51, "range_eV": [1.3, 1.65], "filled_percent": 50, "on_the_dopant_percent": 70, "on_its_neighbours_percent": 4, "can_hold_electrons": 2}], "dopant's_own_levels": [{"shell": "d", "lies": "in the gap", "spin": "majority", "mean_eV": 1.51, "range_eV": [1.32, 1.65], "filled_percent": 49, "on_the_dopant_percent": 70}, {"shell": "d", "lies": "in the conduction band", "spin": "majority", "mean_eV": 2.73, "range_eV": [2.44, 3.03], "filled_percent": 0, "on_the_dopant_percent": 35}, {"shell": "d", "lies": "in the conduction band", "spin": "minority", "mean_eV": 2.73, "range_eV": [2.21, 3.6], "filled_percent": 0, "on_the_dopant_percent": 42}, {"shell": "d", "lies": "in the conduction band", "spin": "minority", "mean_eV": 4.75, "range_eV": [4.06, 5.18], "filled_percent": 0, "on_the_dopant_percent": 33}], "energies_looked_at_eV": [-1.2, 5.2]}, "LAK, a meta-GGA made for gaps and bonding": {"k_mesh": "6×6×6, shifted off Γ", "spin": "It was started with a moment, and the array's moments are all parallel. An edge's level is the two spins' mean.", "outcome": "It gives no free carriers to the host's bands. The Fermi level lies in a partly filled band of the dopant's own making.", "moment_bohr_magnetons": {"cell": 1.0, "in_the_dopant's_sphere": 0.54, "in_its_neighbours'": -0.06}, "gap_change_eV": 0.32, "conduction_edge": {"shift_eV": 0.115, "weight_kept_percent": 86, "on_the_dopant_percent": 0.2, "minority_spin_over_majority_eV": 0.011}, "valence_edge": {"shift_eV": -0.205, "weight_kept_percent": 90, "on_the_dopant_percent": 5.4, "minority_spin_over_majority_eV": 0.016}, "next_valleys": [{"band": "conduction", "at": "L", "from_the_edge_when_undoped_eV": 0.276, "change_eV": -0.087}], "scattering_potential_for_electrons_eV_ang3": 68.0, "impurity_bands_in_the_gap": [{"spin": "majority", "mean_eV": 1.41, "range_eV": [1.19, 1.54], "filled_percent": 50, "on_the_dopant_percent": 70, "on_its_neighbours_percent": 4, "can_hold_electrons": 2}], "dopant's_own_levels": [{"shell": "d", "lies": "in the gap", "spin": "majority", "mean_eV": 1.41, "range_eV": [1.21, 1.54], "filled_percent": 49, "on_the_dopant_percent": 70}, {"shell": "d", "lies": "in the conduction band", "spin": "minority", "mean_eV": 2.43, "range_eV": [1.86, 3.29], "filled_percent": 0, "on_the_dopant_percent": 42}, {"shell": "d", "lies": "in the conduction band", "spin": "majority", "mean_eV": 2.47, "range_eV": [2.17, 2.77], "filled_percent": 0, "on_the_dopant_percent": 37}, {"shell": "d", "lies": "in the conduction band", "spin": "minority", "mean_eV": 4.38, "range_eV": [4.05, 4.74], "filled_percent": 0, "on_the_dopant_percent": 30}], "energies_looked_at_eV": [-1.1, 4.8]}}, "run_times": ["PBEsol relaxation of a doped cell in VASP, 6 runs (64 atoms): 244 to 497 s each on 16 vCPUs (AMD EPYC, Intel Xeon).", "r²SCAN relaxation of a doped cell in VASP, 4 runs (64 atoms): 1,155 to 7,753 s each on 32 vCPUs (AMD EPYC, Intel Xeon).", "r²SCAN relaxation of a doped cell in VASP (32 atoms): 785 s on 16 vCPUs (Intel Xeon).", "r²SCAN stress of the doped cell in VASP (32 atoms): 1,319 s on 16 vCPUs (AMD EPYC).", "r²SCAN stress of the undoped cell in VASP (32 atoms): 564 s on 16 vCPUs (Intel Xeon).", "r²SCAN bands of the doped cell in VASP (32 atoms): 650 s on 32 vCPUs (AMD EPYC).", "r²SCAN bands of the undoped cell in VASP (32 atoms): 612 s on 16 vCPUs (AMD EPYC).", "TASK bands of the doped cell in VASP (32 atoms): 702 s on 32 vCPUs (AMD EPYC).", "TASK bands of the undoped cell in VASP (32 atoms): 593 s on 16 vCPUs (AMD EPYC).", "LAK bands of the doped cell in VASP (32 atoms): 656 s on 32 vCPUs (AMD EPYC).", "LAK bands of the undoped cell in VASP (32 atoms): 510 s on 16 vCPUs (Intel Xeon).", "HSE06 bands of the doped cell in VASP (32 atoms): 1,918 s on 32 vCPUs (Intel Xeon).", "HSE06 bands of the undoped cell in VASP (32 atoms): 886 s on 32 vCPUs (AMD EPYC)."]}